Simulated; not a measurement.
{"formula": "Ba2YPdO6", "space_group": "Fm-3m", "property": "Bader charges", "method": {"name": "r²SCAN, with Bader's analysis of the density", "program": "our DFT code", "known_error": "In our tests on over 100 crystals, our DFT code's and VASP's mean charges of an element differed by 0.01 e in the median, and by about 0.3 e at most, in perchlorates, where our DFT code's match a calculation with all the electrons."}, "notes": ["A Bader charge is not an oxidation state: in a salt it's usually smaller, and in an alloy it also counts how the atoms share the space.", "Our own script averages the atoms' charges, and gives any maximum of the density on a bond between two like atoms of a non-metal or metalloid to those atoms.", "Electrons between the atoms, as in an electride, count as an atom's unless the density has a maximum there.", "The remaining notes are on the crystal's structure and ground state.", "Without a U, r²SCAN can turn an insulating oxide or halide with moments into a metal.", "r²SCAN can give a metal moments that are too large, or that the real one lacks, and can choose the wrong order."], "caution": "The crystal's structure or ground state is in some doubt; see the notes after the results.", "structure": {"cell": {"a": 8.346}, "sites": [["Ba", "8c", 0.25, 0.25, 0.25], ["Y", "4a", 0, 0, 0], ["Pd", "4b", 0.5, 0.5, 0.5], ["O", "24e", 0.2637, 0, 0]], "relaxed_in": "r²SCAN", "starting_structure": "a calculated one from the Alexandria database"}, "values": {"mean_charges_e": {"Ba": 1.59, "Y": 2.17, "Pd": 1.66, "O": -1.17}, "mean_basin_volumes_Å3": {"Ba": 22.5, "Y": 11.6, "Pd": 10.1, "O": 13.1}}, "ground_state": {"method": "r²SCAN", "program": "our DFT code", "energy_above_hull_meV_per_atom": 18, "magnetic_order": "ferromagnetic"}, "notes_on_the_results": {"notes": ["The remaining notes are on the crystal's structure and ground state.", "The Pd ions lie on a symmetry axis and, by a rough count from the net moment, may have their d level partly filled. Uniform strains that split it led to no clearly lower state, but no run started from a Jahn–Teller distortion that alternates from ion to ion. So r²SCAN could have missed a gap that needs such a distortion, or an order of the orbitals or charges."]}, "run_times": {"this_property": ["Our DFT code, r²SCAN single point with Bader charges (10 atoms, 1,024 k-points, spin-polarised): 35 s on 4 vCPUs (AMD EPYC)."]}}